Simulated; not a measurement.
{"formula": "PmPuO4", "space_group": "R-3m", "property": "relaxed structure and formation energy", "method": {"name": "r²SCAN", "program": "our DFT code", "known_error": "On compounds of Pa to Cm in our tests, with or without rVV10, it missed over 50 measured formation enthalpies by 0.07 to 0.08 eV per atom and 147 volumes by 2.2% on average."}, "notes": ["A learned potential took the relaxation's first steps, and DFT finished it. No distortion of lower symmetry was looked for, except any that an order of spins or orbitals brings, so the crystal may be unstable against one.", "The values with spin–orbit coupling rest on a further run, with no atom moved and the spins started along c. All the others leave it out.", "The hull is built from a list of measured and predicted phases of these elements, in the same method. Most of those were relaxed by a learned potential and then loosely by DFT, which in a few left the potential's cell as it was.", "The density takes Pm's mass number as 145.", "The density takes Pu's mass number as 244.", "A label such as O1 counts that element's sites, in the structure's order.", "Our list of phases has no other structure of this formula, so none was compared.", "Pm is calculated as trivalent, with its 4f electrons held in the core, so their moment and levels are left out. Its PAW file is pslibrary's, regenerated with an added f projector that was set by agreement with VASP.", "Holding 4f in the core leaves false steps in formation energy from one lanthanide to the next. In our tests against measurement, and relative to La₂O₃, the sesquioxides in plain r²SCAN are bound too weakly by 0.4 eV for each Pr, 0.25 for Nd and 0.1 for Sm, and too strongly by up to 0.1 for Tb to Er and 0.2 for Tm. Gd's and Lu's, with 4f in the valence, are 0.15 and 0.2 too weak on that scale. The steps are smaller in alloys. The energy above the hull mostly cancels these steps. A frozen 4f shell overstates the lanthanides' contraction. In our r²SCAN tests against measured cells, insulators' volumes were typically 2% too large with Pr or Nd and 1 to 2% too small with Dy to Tm, against 0.5% too large with Y, La or Lu.", "A partly filled 5f shell has several states in r²SCAN, and a calculation can end in one that is up to 0.1 eV per atom above the lowest, with another gap and another ranking of the magnetic orders.", "The moments on plutonium are the spins alone, without the orbital moment, which opposes the spin and is usually as large or larger. The real moments on plutonium, and their order, may be quite different, or they may vanish.", "The formation energy isn't corrected for spin–orbit coupling.", "With spin–orbit coupling a gap in r²SCAN is usually too narrow, so it needn't be nearer the real one than the gap without.", "Its values with spin–orbit coupling are our DFT code's without it, plus the changes that VASP finds in r²SCAN, since our DFT code can't add it with our PAW files that hold 4f electrons in the core.", "r²SCAN can choose the wrong magnetic order, or give one to a crystal that really has none."], "structure": {"cell": {"a": 3.876, "c": 18.28}, "sites": [["Pm", "3a", 0, 0, 0], ["Pu", "3b", 0, 0, 0.5], ["O", "6c", 0, 0, 0.1337], ["O", "6c", 0, 0, 0.384]], "relaxed_in": "r²SCAN", "before_relaxation": {"source": "a calculated one from the Alexandria database", "space_group": "R-3m", "cell": {"a": 3.882, "c": 18.422}, "sites": [["Pm", "3a", 0, 0, 0], ["Pu", "3b", 0, 0, 0.5], ["O", "6c", 0, 0, 0.1339], ["O", "6c", 0, 0, 0.3838]]}}, "values": {"formation_energy_eV_per_atom": -3.467, "energy_above_hull_meV_per_atom": 0, "band_gap_eV": 1.15, "gap_is_direct": false, "least_direct_gap_eV": 1.18, "density_g_per_cm3": 9.49, "volume_Å3_per_atom": 13.21, "magnetic_order_without_4f_moments": "ferromagnetic", "kind_of_order_is_decided_in_this_method": true, "net_moment_without_4f_moments_μB_per_formula_unit": 3.0, "band_gap_with_spin_orbit_eV": 0.97, "dimensions_of_bonding": 3, "is_polar": false, "nearest_neighbours_Å": {"Pu–O": 2.12, "Pm–O": 2.42}, "neighbours": {"Pm": "8 O (6 at 2.42 and 2 at 2.44 Å) [PmO₈ cube]", "Pu": "8 O (2 at 2.12 and 6 at 2.32 Å) [PuO₈ cube]", "O1": "3 Pu at 2.32 Å and 1 Pm at 2.44 Å", "O2": "1 Pu at 2.12 Å and 3 Pm at 2.42 Å"}, "shortest_distances_of_other_pairs_Å": {"Pm–Pu": 3.78, "Pm–Pm": 3.88, "Pu–Pu": 3.88}, "lowest_mixture_of_other_formulas": [{"formula": "PmPu2O6", "space_group": "P-3m1", "share_of_atoms": 0.682, "formation_energy_eV_per_atom": -3.484, "structure_is_from": "Alexandria"}, {"formula": "Pm6PuO12", "space_group": "R-3", "share_of_atoms": 0.288, "formation_energy_eV_per_atom": -3.56, "structure_is_from": "Alexandria"}, {"formula": "O2", "space_group": "C2/m", "share_of_atoms": 0.03, "formation_energy_eV_per_atom": -0.028, "structure_is_from": "the Materials Project"}], "energy_above_that_mixture_meV_per_atom": -65}, "notes_on_the_results": {"notes": ["Through its 8 O, Pm shares edges with 6 Pm and 6 Pu. Through its 8 O, Pu shares edges with 6 Pm and 6 Pu.", "The formation energy is relative to double hcp Pm, distorted δ-Pu (not its usual form, antiferromagnetic in r²SCAN, unlike the real metal) and O₂ molecules.", "The relaxed crystal is itself among the listed phases, one from Alexandria.", "Promethium and plutonium have no stable isotopes, so this crystal is radioactive.", "The band gap is indirect, from Γ to a point near k = (0, 0.46, 0.51). Both edges of the gap belong to the majority spin. The least direct gap within one spin lies at the zone-boundary point k = (0, 0.5, 1). r²SCAN puts the filled 5f levels of plutonium too high and the empty ones too low, so the real gap may be much wider than r²SCAN's, as it was by 1.5 to 2 eV in our tests of three dioxides. Here k is in the reciprocal axes of the conventional cell.", "In VASP's r²SCAN, the gap with spin–orbit coupling is 0.97 eV, against 1.15 eV without it. Its band edges weren't searched for again with spin–orbit coupling, so its gap with that may be too wide."]}, "run_times": {"relaxation_and_ground_state": ["The learned potential PET-OMat, first guess at the structure, which DFT may not use (6 atoms): 7 s on 4 vCPUs (Intel Xeon).", "Our DFT code, r²SCAN single point, 13 runs: from 6 s (6 atoms, 108 k-points, spin-polarised, light settings) to 37 s (12 atoms, 100 k-points, spin-polarised, light settings) on 4 vCPUs (Intel Xeon), summing to 4.2 min.", "Our DFT code, r²SCAN single point, 9 runs (spin-polarised, light settings): from 8 s to 44 s (both of those: 24 atoms, 64 k-points) on 16 vCPUs, summing to 3.0 min.", "Our DFT code, r²SCAN relaxation (6 atoms, 108 k-points, spin-polarised, 8 steps): 38 s on 4 vCPUs (Intel Xeon).", "Our DFT code, r²SCAN single point with band energies, 3 runs (6 atoms, 512 k-points, spin-polarised): from 28 s (bands at 44 k-points) to 44 s (bands at 15 k-points) on 4 vCPUs (Intel Xeon), summing to 1.9 min."]}}